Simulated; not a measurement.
{"material": "amorphous SiO₂/largely crystalline HfO₂ with an oxide layer of 75% Na and 25% Mo", "family": "dipole layers between amorphous silica and largely crystalline hafnia", "design": {"dopant": "Na", "codopant": "Mo", "share": 25}, "added_cations_1e14_per_cm2": {"Mo": 1.81, "Na": 5.44}, "method": "Learned potentials made this structure. NEP89 quenched the two films, and PET-MAD relaxed them, and then, with every mass set to 25 u, melted the middle of the stack at 5000 K, held it at 3200 K for 4.5 ps, cooled it to 1400 K in 9 ps and then to 100 K, and relaxed it. r²SCAN at 500 eV (PAW, Γ point, dipole correction) then relaxed it for up to 12 steps, towards 0.12 eV/Å. Atoms tagged 0 stayed where the potentials put them, and those tagged 2 moved as one body. The undoped stacks' and crystalline oxides' values were calculated beforehand in the DFT code, with the same PAW files. A threshold shift is the vacuum step of a blank, which is the same stack with a layer of HfO₂, less this stack's.", "check_against_measurements": "This method missed its check: for six elements, differences between mean shifts were 0.32 V off, where 0.25 was allowed and predicting no change gives 0.44. That supports a large change's direction, and not its size. The other quantities are unchecked. No measured shift was compared for Mo. No measured shift was compared for Na.", "limits": "There is no silicon channel, gate metal or fixed charge, and the layer was put at the interface by hand. The potentials have no explicit long-range electrostatics. PET-MAD's energies favour large dipoles more than r²SCAN's do, so it probably exaggerates differences between layers. The slab's free faces can set its gap. The melt's height is fixed by an assumed volume for each oxide, which the added thickness mostly repeats.", "note": "This is one small glass. Its step scatters from glass to glass by 0.6 to 1.2 V, depending on the layer, so only the mean of many is a prediction. A state's shares are as the DFT code divides it among the atoms, and another division would give other shares.", "zero_of_the_shifts": "The blank only adds HfO₂ to HfO₂, which should shift nothing, yet its vacuum step lies 0.26 ± 0.05 V from that of the stack with no layer, for an unknown cause. So the zero of these shifts is unsure by about that much, and those from the blank were mostly more negative than the measured ones.", "threshold_shift_of_all_cells_V": {"mean": -1.388, "standard_error": 0.07, "cells": 127, "mean_from_the_stack_with_no_layer": -1.122}, "r2SCAN": {"vacuum_step_hafnia_less_silica_eV": 0.543, "slab_gap_eV": 2.934, "highest_filled_state_shares": {"O": 0.95, "Si": 0.0, "Hf": 0.05, "Na": 0.0, "Mo": 0.0}, "lowest_empty_state_shares": {"O": 0.39, "Si": 0.01, "Hf": 0.04, "Na": 0.01, "Mo": 0.55}, "threshold_shift_V": -1.339, "largest_force_left_eV_per_angstrom": 0.118, "dopants": {"Mo": {"effective_coordination_number": 3.98, "oxygen_bond_angstrom": 1.778, "share_of_its_oxygens_on_Si": 0.12, "share_of_its_oxygens_on_Hf": 0.5}, "Na": {"effective_coordination_number": 3.48, "oxygen_bond_angstrom": 2.31, "share_of_its_oxygens_on_Si": 0.67, "share_of_its_oxygens_on_Hf": 0.27}}, "Si_O_Si_bridges": 44, "oxygens_on_one_Si": 8, "O_O_bonds": 0}, "structure_from_the_learned_potentials": {"cell_angstrom": [10.5, 10.5, 29.0], "elements": "O Si O O Si O O O Si O O O Si Si O O Si O O Si Si Si O O O O O O O Si Si O O Si O Si Si O Si O O O O O O O Si O O Si O Si O Si O Si O O O Si O O O Si O O Si Si O O O O O O Hf O O Hf O Hf O Hf O O Hf O O O O O O Hf O O Hf Hf O O Hf O Hf O O O O O O Hf Hf Hf O Hf O Hf Hf O Hf O O O O Hf O O O Hf Hf O O Hf O O O Hf O O Hf O O O Hf O O O Na O Na Na O Na O O Na O Mo O Mo O O Na O", "tags": "11101001111001111000000001101101110011010000100011111010011010010000101122212222121121212211212111112211211111222112112211221221122212111222122111111111111111111", "positions_angstrom": [[0.316, 6.484, 15.551], [9.205, 9.752, 12.312], [5.935, 6.112, 9.267], [5.727, 4.44, 7.454], [4.171, 8.238, 13.034], [9.86, 3.636, 6.055], [4.069, 10.345, 7.793], [7.453, 7.793, 10.476], [0.772, 1.553, 11.924], [6.891, 3.906, 9.854], [3.176, 7.064, 13.209], [3.89, 1.062, 5.451], [5.192, 7.603, 6.239], [6.111, 1.094, 10.938], [0.813, 5.153, 10.401], [3.178, 5.894, 9.405], [1.569, 6.341, 9.508], [2.062, 2.992, 5.803], [9.553, 6.292, 6.213], [6.739, 4.906, 8.612], [4.602, 10.347, 6.248], [10.162, 10.208, 6.68], [0.714, 2.523, 7.991], [4.682, 3.587, 5.366], [3.867, 2.398, 7.709], [7.914, 10.191, 13.21], [3.274, 0.736, 10.015], [0.279, 1.008, 5.883], [8.997, 2.388, 9.342], [8.494, 8.67, 9.542], [3.622, 2.554, 6.09], [9.745, 8.385, 12.849], [4.863, 1.397, 11.948], [6.005, 8.429, 10.937], [6.201, 0.14, 6.416], [4.479, 6.776, 9.082], [9.982, 5.418, 14.571], [0.667, 1.257, 10.332], [4.22, 1.172, 8.735], [3.634, 9.48, 12.063], [7.399, 4.626, 5.478], [4.439, 8.884, 5.541], [8.222, 4.952, 7.926], [5.248, 6.187, 5.444], [5.656, 1.472, 9.404], [1.017, 6.368, 7.92], [5.783, 4.693, 5.862], [9.318, 7.638, 8.548], [1.628, 6.938, 18.881], [0.069, 4.538, 11.701], [2.225, 1.093, 12.423], [3.514, 0.529, 11.662], [9.166, 9.681, 10.636], [8.778, 4.847, 6.379], [5.677, 7.848, 12.412], [7.301, 9.563, 6.918], [8.658, 9.953, 6.139], [0.707, 3.13, 12.171], [4.417, 3.762, 14.3], [10.303, 7.266, 7.304], [7.434, 1.914, 11.338], [10.142, 0.188, 8.235], [4.367, 7.405, 7.609], [8.122, 3.113, 10.493], [7.586, 9.566, 8.521], [0.325, 8.695, 6.65], [10.347, 1.604, 9.002], [0.586, 2.57, 6.375], [8.999, 4.177, 11.346], [6.732, 8.081, 6.516], [6.275, 10.008, 10.944], [1.406, 7.751, 10.161], [8.828, 9.438, 21.619], [5.329, 6.716, 21.818], [1.829, 8.19, 23.204], [8.646, 10.48, 17.997], [3.57, 1.794, 23.628], [0.075, 0.353, 22.098], [5.322, 4.186, 21.622], [0.075, 5.602, 22.105], [8.575, 2.238, 16.336], [5.331, 8.189, 23.209], [6.692, 8.319, 19.205], [0.882, 1.646, 17.102], [7.076, 0.352, 22.105], [4.075, 8.206, 19.356], [7.074, 1.791, 23.633], [7.159, 5.752, 20.04], [0.079, 9.485, 23.571], [1.826, 6.715, 21.816], [4.715, 8.097, 10.012], [8.625, 4.416, 19.513], [1.825, 1.466, 21.812], [9.843, 10.26, 15.523], [8.823, 2.938, 23.209], [2.127, 8.905, 19.454], [3.452, 0.058, 19.993], [4.499, 8.986, 14.454], [7.56, 1.66, 18.06], [0.126, 5.527, 12.984], [1.823, 2.937, 23.205], [7.082, 9.485, 23.581], [3.696, 5.675, 20.075], [5.919, 3.126, 16.598], [3.578, 7.045, 23.628], [7.008, 2.396, 14.034], [3.168, 3.285, 18.999], [5.406, 6.667, 19.431], [10.302, 3.25, 16.97], [8.588, 9.161, 19.484], [0.075, 1.79, 23.629], [3.576, 5.602, 22.103], [8.828, 6.716, 21.817], [5.037, 3.378, 18.496], [1.995, 4.822, 19.469], [8.825, 1.468, 21.816], [0.125, 6.479, 17.581], [0.141, 9.929, 19.649], [3.581, 9.488, 23.58], [0.08, 7.043, 23.632], [1.198, 4.624, 17.611], [0.153, 10.388, 17.383], [5.334, 9.436, 21.623], [5.326, 1.464, 21.819], [10.484, 5.249, 19.991], [8.83, 8.189, 23.206], [7.076, 5.601, 22.106], [4.915, 9.501, 17.27], [5.514, 1.299, 18.339], [3.576, 0.352, 22.102], [7.066, 4.234, 23.583], [1.832, 9.437, 21.618], [1.778, 9.328, 17.58], [5.323, 2.94, 23.208], [5.319, 5.349, 17.973], [6.927, 3.238, 19.25], [5.265, 9.977, 19.367], [8.817, 4.188, 21.625], [7.08, 7.042, 23.634], [1.823, 4.186, 21.622], [8.542, 0.972, 14.679], [0.068, 4.234, 23.579], [3.572, 4.237, 23.58], [7.164, 0.238, 19.988], [2.028, 9.501, 9.108], [6.708, 8.097, 15.766], [1.208, 7.608, 12.385], [9.036, 8.15, 15.04], [6.995, 0.301, 15.834], [7.067, 5.545, 16.3], [9.322, 2.657, 18.77], [10.083, 0.717, 12.667], [8.009, 6.677, 12.545], [10.388, 3.922, 15.057], [5.462, 2.537, 14.923], [4.621, 1.014, 15.06], [5.701, 9.49, 15.737], [9.471, 7.998, 18.063], [9.079, 5.107, 17.63], [2.706, 5.352, 14.511], [8.462, 5.843, 14.532]]}, "structure_after_r2SCAN": {"cell_angstrom": [10.5, 10.5, 29.0], "elements": "O Si O O Si O O O Si O O O Si Si O O Si O O Si Si Si O O O O O O O Si Si O O Si O Si Si O Si O O O O O O O Si O O Si O Si O Si O Si O O O Si O O O Si O O Si Si O O O O O O Hf O O Hf O Hf O Hf O O Hf O O O O O O Hf O O Hf Hf O O Hf O Hf O O O O O O Hf Hf Hf O Hf O Hf Hf O Hf O O O O Hf O O O Hf Hf O O Hf O O O Hf O O Hf O O O Hf O O O Na O Na Na O Na O O Na O Mo O Mo O O Na O", "tags": "11101001111001111000000001101101110011010000100011111010011010010000101122212222121121212211212111112211211111222112112211221221122212111222122111111111111111111", "positions_angstrom": [[0.544, 6.557, 15.418], [9.226, 9.812, 12.308], [5.938, 6.117, 9.249], [5.727, 4.44, 7.454], [4.214, 8.202, 13.053], [9.86, 3.636, 6.055], [4.069, 10.345, 7.793], [7.468, 7.782, 10.466], [0.834, 1.58, 11.898], [6.91, 3.916, 9.855], [3.24, 6.993, 13.069], [3.89, 1.062, 5.451], [5.192, 7.603, 6.239], [6.147, 1.076, 10.885], [0.814, 5.122, 10.314], [3.182, 5.891, 9.391], [1.578, 6.338, 9.497], [2.062, 2.992, 5.803], [9.553, 6.292, 6.213], [6.739, 4.906, 8.612], [4.602, 10.347, 6.248], [10.162, 10.208, 6.68], [0.714, 2.523, 7.991], [4.682, 3.587, 5.366], [3.867, 2.398, 7.709], [7.954, 10.291, 13.193], [3.306, 0.723, 10.023], [0.279, 1.008, 5.883], [8.993, 2.389, 9.302], [8.5, 8.676, 9.547], [3.622, 2.554, 6.09], [9.772, 8.443, 12.839], [4.918, 1.39, 11.906], [6.022, 8.419, 10.925], [6.201, 0.14, 6.416], [4.479, 6.776, 9.082], [10.172, 5.484, 14.499], [0.701, 1.269, 10.308], [4.22, 1.172, 8.735], [3.687, 9.48, 12.103], [7.399, 4.626, 5.478], [4.439, 8.884, 5.541], [8.222, 4.952, 7.926], [5.248, 6.187, 5.444], [5.677, 1.467, 9.358], [1.017, 6.368, 7.92], [5.783, 4.693, 5.862], [9.318, 7.638, 8.548], [2.002, 7.016, 18.736], [0.116, 4.545, 11.65], [2.272, 1.095, 12.408], [3.568, 0.516, 11.675], [9.171, 9.702, 10.624], [8.778, 4.847, 6.379], [5.727, 7.859, 12.407], [7.301, 9.563, 6.918], [8.658, 9.953, 6.139], [0.809, 3.161, 12.12], [4.418, 3.513, 13.703], [10.303, 7.266, 7.304], [7.467, 1.89, 11.289], [10.142, 0.188, 8.235], [4.367, 7.405, 7.609], [8.142, 3.11, 10.478], [7.586, 9.566, 8.521], [0.325, 8.695, 6.65], [10.347, 1.604, 9.002], [0.586, 2.57, 6.375], [9.056, 4.13, 11.332], [6.732, 8.081, 6.516], [6.301, 9.993, 10.896], [1.404, 7.741, 10.163], [9.198, 9.532, 21.495], [5.699, 6.81, 21.694], [2.2, 8.284, 23.08], [9.043, 10.511, 17.874], [3.941, 1.888, 23.503], [0.446, 0.447, 21.973], [5.692, 4.28, 21.497], [0.446, 5.696, 21.98], [8.775, 2.349, 16.302], [5.701, 8.283, 23.084], [7.049, 8.418, 19.092], [1.201, 1.742, 16.944], [7.447, 0.446, 21.981], [4.437, 8.295, 19.25], [7.445, 1.885, 23.509], [7.528, 5.854, 19.923], [0.449, 9.579, 23.447], [2.197, 6.809, 21.692], [4.722, 8.09, 10.013], [8.969, 4.513, 19.398], [2.196, 1.56, 21.688], [10.081, 10.384, 15.413], [9.193, 3.032, 23.084], [2.485, 8.986, 19.318], [3.811, 0.15, 19.849], [4.534, 8.827, 14.514], [7.936, 1.677, 18.107], [0.238, 5.574, 12.886], [2.193, 3.031, 23.081], [7.452, 9.579, 23.457], [4.051, 5.77, 19.949], [5.565, 3.289, 16.212], [3.948, 7.139, 23.503], [7.168, 2.527, 13.954], [3.512, 3.382, 18.87], [5.763, 6.746, 19.318], [10.584, 3.327, 16.882], [8.958, 9.211, 19.361], [0.445, 1.884, 23.505], [3.947, 5.696, 21.978], [9.198, 6.81, 21.693], [5.325, 3.46, 18.235], [2.351, 4.917, 19.357], [9.196, 1.562, 21.691], [0.488, 6.536, 17.467], [0.519, 9.992, 19.496], [3.951, 9.582, 23.455], [0.45, 7.137, 23.508], [1.51, 4.676, 17.496], [0.52, 10.474, 17.24], [5.704, 9.53, 21.498], [5.697, 1.558, 21.695], [10.837, 5.37, 19.853], [9.2, 8.283, 23.081], [7.446, 5.695, 21.982], [5.189, 9.583, 17.176], [5.895, 1.406, 18.188], [3.946, 0.446, 21.978], [7.436, 4.328, 23.458], [2.203, 9.531, 21.494], [2.133, 9.397, 17.435], [5.693, 3.034, 23.083], [5.676, 5.461, 17.843], [7.256, 3.422, 18.947], [5.609, 10.055, 19.249], [9.187, 4.282, 21.5], [7.451, 7.136, 23.509], [2.193, 4.28, 21.498], [8.691, 1.063, 14.686], [0.439, 4.328, 23.454], [3.942, 4.331, 23.455], [7.545, 0.345, 19.847], [2.0, 9.522, 9.175], [6.938, 8.235, 15.534], [1.254, 7.674, 12.406], [9.266, 8.23, 15.106], [7.185, 0.377, 15.795], [7.336, 5.599, 16.257], [9.693, 2.728, 18.724], [10.131, 0.764, 12.618], [7.951, 6.891, 12.722], [10.628, 3.992, 14.956], [5.505, 2.508, 14.59], [4.895, 0.842, 14.72], [5.86, 9.578, 15.592], [9.797, 8.017, 17.964], [9.425, 5.168, 17.514], [2.781, 5.123, 14.146], [8.648, 5.878, 14.506]]}, "run_times": ["melt and quench of 2 cells with the learned potential PET-MAD, 64 runs (161 atoms): 1,928 to 7,036 s each on 4 vCPUs (AMD EPYC, Intel Xeon).", "r²SCAN relaxation, 127 runs (161 atoms): 103 to 718 s each on 16 vCPUs (AMD EPYC, Intel Xeon).", "HSE06 single point, 4 runs (161 atoms): 745 to 790 s each on 16 vCPUs (AMD EPYC, Intel Xeon)."]}